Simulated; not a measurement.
{"formula": "NH4VO(PO4)·H2O", "space_group": "P2_1", "property": "a calculation that gave no result", "of": {"calculation": "magnetocrystalline anisotropy", "settings": {"functional": "r2SCAN", "self-consistent": false}}, "method": {"name": "magnetocrystalline anisotropy, for the crystal as relaxed in r²SCAN+U+rVV10 (U = 1 eV on V)", "program": "dft"}, "notes": ["The remaining notes are on the crystal's structure and ground state.", "r²SCAN+U+rVV10 can choose the wrong magnetic order, or give one to a crystal that really has none.", "A U can give moments to a compound with one d electron that really has none, as it does the metal SrVO₃, and VO₂, whose ions really pair."], "caution": "The crystal's structure or ground state is in some doubt; see the notes after the results.", "structure": {"cell": {"a": 7.666, "b": 4.715, "c": 8.42, "beta": 117.31}, "sites": [["N", "2a", 0.1391, 0, -0.1332], ["H", "2a", 0.0676, 0.0411, 0.419], ["H", "2a", 0.0128, 0.9752, 0.7514], ["H", "2a", 0.1316, 0.18, -0.0665], ["H", "2a", 0.1573, 0.8212, -0.0542], ["H", "2a", 0.243, 0.9339, 0.3807], ["H", "2a", 0.2566, 0.0206, 0.8392], ["V", "2a", 0.3534, 0.4099, 0.5885], ["P", "2a", 0.3867, 0.4648, 0.2198], ["O", "2a", 0.1915, 0.5098, 0.0603], ["O", "2a", 0.1812, 0.1007, 0.4019], ["O", "2a", 0.155, 0.5457, 0.5769], ["O", "2a", 0.3923, 0.5987, 0.396], ["O", "2a", 0.4371, 0.1483, 0.2463], ["O", "2a", 0.4418, 0.133, 0.7852]], "relaxed_in": "r²SCAN+U+rVV10 (U = 1 eV on V)", "starting_structure": "a measured one from the Crystallography Open Database"}, "ground_state": {"method": "r²SCAN+U+rVV10", "program": "dft", "energy_above_hull_meV_per_atom": 19, "magnetic_order": "ferromagnetic", "kind_of_order_is_decided_in_this_method": false}, "notes_on_the_results": {"notes": ["The anisotropy is not settled, since second variation couldn't be solved, and self-consistent runs alone aren't made for an order of so low a symmetry. The finest k-mesh has 45 points, with a smearing of 0.05 eV.", "The remaining notes are on the crystal's structure and ground state.", "The crystal's relaxation moved far from the starting structure.", "Its cell's a ends 13% longer than in the measured structure from which it began, which is beyond the usual error.", "The magnetic order is undecided, since the lowest states are too close to rank with confidence."]}, "run_times": {"this_calculation": ["r²SCAN single point with force-theorem magnetic anisotropy, stopped by an error (30 atoms, 45 k-points, spin-polarised): 48 s on 16 vCPUs (AMD EPYC).", "r²SCAN single point (30 atoms, 45 k-points, spin-polarised): 22 s on 16 vCPUs (AMD EPYC).", "pymatgen, Ewald sums of magnetic dipoles: 1 s on 4 vCPUs (Intel Xeon).", "Together these used 19 vCPU-minutes."]}}